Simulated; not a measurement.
{"formula": "MgCdTe2", "space_group": "I-42d", "property": "phonon spectrum", "method": {"name": "harmonic phonons by finite displacements in r²SCAN+rVV10", "program": "The DFT code for the forces and phonopy 4.13 for the interpolation, with our own scripts for the force constants and sums", "known_error": "In our tests of r²SCAN on insulators without moments, the highest optical frequency at Γ, without any longitudinal shift, was typically 1.3% from the measured one (91 crystals) and the entropy at 298 K 1.2% (62), with nine in ten within about 6 and 4%, but one soft polar mode was 30% too low."}, "notes": ["The force constants are from frozen waves at 4 distinct wavevectors, on a superlattice that is at least 12 Å across.", "The LO–TO splitting is from Born charges and ε∞ found by perturbation theory with r²SCAN.", "The optical frequencies at Γ are without the shift of the longitudinal modes.", "The sums over the modes are given whether or not the crystal survives to each temperature, and leave out anharmonicity and thermal expansion.", "An instability between the calculated wavevectors could be missed, as could a weak one to a uniform strain.", "The Debye temperature is that of a Debye spectrum with the same mean frequency, and can lie far from the usual one, which rests on the sound waves.", "The dispersion's lines are in the reciprocal axes of the conventional cell, and run from Γ up to the wave that doubles the primitive cell. A point with * is interpolated, which is least sure for the lowest branches, and can make a real mode imaginary. At ζ = 0 the longitudinal modes have their shift for that direction.", "Wavevectors q are in the reciprocal axes of the conventional cell.", "The values leave out spin–orbit coupling.", "The remaining notes are on the crystal's structure and ground state.", "The gap in r²SCAN+rVV10 is typically 20 to 30% too narrow, by our tests.", "With spin–orbit coupling a gap in r²SCAN+rVV10 is usually too narrow, so it needn't be nearer the real one than the gap without."], "structure": {"cell": {"a": 6.471, "c": 12.977}, "sites": [["Mg", "4a", 0, 0, 0], ["Cd", "4b", 0, 0, 0.5], ["Te", "8d", 0.2441, 0.25, 0.125]], "relaxed_in": "r²SCAN+rVV10", "starting_structure": "a calculated one from the Materials Project"}, "values": {"has_imaginary_modes": false, "highest_frequency_cm-1": 273, "optical_frequencies_at_gamma_cm-1": [40, 40, 54, 55, 64, 64, 119, 119, 127, 134, 134, 144, 144, 144, 145, 242, 242, 246, 249, 249, 263], "highest_longitudinal_frequency_at_gamma_cm-1": 273, "frequencies_at_zone_boundary_cm-1": {"q = (1/2, 1/2, 0)": [30, 30, 32, 32, 39, 39, 60, 60, 100, 100, 117, 117, 141, 141, 143, 143, 147, 147, 245, 245, 249, 249, 263, 263], "q = (0, 0, 1)": [33, 33, 38, 38, 42, 42, 50, 50, 83, 83, 127, 127, 139, 139, 143, 143, 150, 150, 238, 238, 260, 260, 265, 265], "q = (1/2, 0, 1/2)": [33, 39, 41, 44, 49, 52, 64, 64, 82, 93, 113, 114, 137, 139, 146, 147, 147, 149, 241, 245, 249, 251, 252, 269]}, "dispersion_cm-1": {"(ζ, 0, 0)": {"ζ = 0": [0, 0, 0, 41, 41, 54, 55, 64, 65, 119, 119, 127, 134, 139, 144, 145, 145, 151, 242, 242, 246, 249, 263, 273], "ζ = 1/4*": [21, 25, 38, 41, 47, 51, 52, 64, 66, 113, 113, 123, 138, 140, 144, 145, 147, 150, 241, 244, 245, 250, 258, 272], "ζ = 1/2*": [33, 38, 39, 41, 52, 53, 63, 63, 79, 101, 103, 120, 136, 140, 147, 147, 148, 149, 240, 245, 249, 251, 252, 268], "ζ = 3/4*": [35, 37, 38, 43, 45, 51, 52, 56, 88, 88, 112, 123, 138, 143, 144, 146, 148, 149, 239, 242, 256, 257, 258, 265], "ζ = 1": [33, 33, 38, 38, 42, 42, 50, 50, 83, 83, 127, 127, 139, 139, 143, 143, 150, 150, 238, 238, 260, 260, 265, 265]}, "(ζ, ζ, 0)": {"ζ = 0": [0, 0, 0, 41, 41, 54, 55, 64, 65, 119, 119, 127, 134, 139, 144, 145, 145, 151, 242, 242, 246, 249, 263, 273], "ζ = 1/8*": [13, 19, 30, 41, 44, 51, 53, 64, 64, 116, 116, 125, 137, 140, 142, 144, 146, 152, 242, 243, 246, 250, 260, 272], "ζ = 1/4*": [24, 35, 39, 42, 49, 49, 51, 65, 65, 112, 113, 121, 140, 141, 143, 143, 147, 151, 242, 243, 247, 252, 258, 267], "ζ = 3/8*": [30, 33, 36, 39, 40, 45, 54, 63, 83, 110, 115, 117, 140, 142, 142, 145, 147, 148, 242, 245, 250, 251, 261, 263], "ζ = 1/2": [30, 30, 32, 32, 39, 39, 60, 60, 100, 100, 117, 117, 141, 141, 143, 143, 147, 147, 245, 245, 249, 249, 263, 263]}, "(0, 0, ζ)": {"ζ = 0": [0, 0, 0, 40, 40, 54, 56, 64, 64, 119, 119, 127, 134, 134, 144, 145, 145, 156, 242, 242, 249, 249, 263, 269], "ζ = 1/4*": [11, 11, 21, 41, 41, 52, 55, 62, 62, 119, 120, 124, 135, 135, 144, 144, 146, 155, 241, 241, 251, 251, 263, 268], "ζ = 1/2*": [21, 21, 39, 40, 40, 48, 54, 57, 57, 111, 123, 124, 136, 136, 144, 144, 148, 154, 239, 239, 255, 255, 263, 267], "ζ = 3/4*": [29, 29, 39, 39, 43, 44, 52, 52, 66, 98, 125, 126, 138, 138, 143, 143, 149, 152, 239, 239, 259, 259, 264, 266], "ζ = 1": [33, 33, 38, 38, 42, 42, 50, 50, 83, 83, 127, 127, 139, 139, 143, 143, 150, 150, 238, 238, 260, 260, 265, 265]}}, "density_of_states": {"bin_width_cm-1": 20, "percent_of_modes": [1, 13, 17, 5, 3, 10, 5, 21, 0, 0, 0, 1, 19, 5]}, "mean_frequency_cm-1": 131, "mean_frequency_by_element_cm-1": {"Mg": 229, "Cd": 94, "Te": 100}, "debye_temperature_of_the_mean_frequency_K": 251, "widest_gap_cm-1": 82, "branch_groups": [{"branches": 12, "range_cm-1": [0, 127], "kinetic_energy_percent": {"Te": 67, "Cd": 27}}, {"branches": 6, "range_cm-1": [134, 156], "kinetic_energy_percent": {"Te": 53, "Cd": 46}}, {"branches": 6, "range_cm-1": [238, 273], "kinetic_energy_percent": {"Mg": 88, "Te": 12}}], "zero_point_energy_meV_per_atom": 24.4, "vibrational_free_energy_meV_per_atom": {"50 K": 23, "100 K": 15, "200 K": -12, "298 K": -51, "600 K": -214, "1000 K": -490}, "vibrational_entropy_J_per_K_mol_atoms": {"50 K": 8.7, "100 K": 19.0, "200 K": 33.3, "298 K": 42.7, "600 K": 59.7, "1000 K": 72.3}, "isochoric_heat_capacity_J_per_K_mol_atoms": {"50 K": 11.3, "100 K": 18.2, "200 K": 22.7, "298 K": 23.9, "600 K": 24.7, "1000 K": 24.8}, "isochoric_specific_heat_at_298_K_J_per_g_K": 0.244, "mean_on_site_force_constant_N_per_m": {"Mg": 81, "Cd": 76, "Te": 100}, "rms_displacement_along_one_axis_at_298_K_Å": {"Mg": 0.143, "Cd": 0.152, "Te": 0.131}, "rms_displacement_along_one_axis_at_0_K_Å": {"Mg": 0.064, "Cd": 0.049, "Te": 0.044}, "rms_displacement_by_axis_at_298_K_Å": {"Mg": {"c": 0.142, "perpendicular to c": 0.143}, "Cd": {"c": 0.151, "perpendicular to c": 0.153}, "Te": {"c": 0.13, "perpendicular to c": 0.131}}}, "ground_state": {"method": "r²SCAN+rVV10", "program": "dft", "energy_above_hull_meV_per_atom": 3, "magnetic_order": "none"}, "notes_on_the_results": {"notes": ["The zone's boundary is listed only where a wave doubles the cell. The softest mode there has 52% of its kinetic energy on Te and 46% on Cd. Cd moves furthest."]}, "run_times": {"this_property": ["r²SCAN+rVV10 single point (8 atoms, 128 k-points): 18 s on 4 vCPUs (AMD EPYC).", "r²SCAN+rVV10 single point, 31 runs: from 11 s (8 atoms, 128 k-points) to 27 s (16 atoms, 64 k-points) on 16 vCPUs (AMD EPYC), summing to 10 min.", "r²SCAN DFPT permittivity and Born charges with their ground state (8 atoms, 75 k-points, further k-points of its own for the field's response): 31 s on 16 vCPUs (AMD EPYC).", "phonopy, phonon spectrum and thermal properties from given force constants (8 atoms): 2 s on 4 vCPUs (AMD EPYC).", "phonopy, phonon density of states from given force constants (8 atoms): 2 s on 4 vCPUs (Intel Xeon).", "phonopy, phonon dispersion from given force constants (8 atoms): 1 s on 4 vCPUs (Intel Xeon).", "Together these used 2.9 vCPU-hours."]}}